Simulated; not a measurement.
{"formula": "C2H3N3O5SZn2", "space_group": "Pnma", "property": "electric field gradients and quadrupole couplings", "method": {"name": "r²SCAN+rVV10", "program": "dft", "known_error": "In our tests on 74 crystals, 83 quadrupole couplings of various elements lay typically 10% from the measured ones, and within 25% four times in five, though small ones can be far off."}, "notes": ["The gradients are for atoms at rest. Vzz is the tensor's principal value of largest size. A coupling is the size of eQVzz/h, for the isotope's tabulated quadrupole moment Q (Stone, IAEA, INDC(NDS)-0833, 2021). A site's number counts its element's sites in the structure's order.", "Our tests had no ²H, and no ¹⁴N in a molecule. Where water or a CH₃, NH₃ or NH₄ group turns, a measured coupling is an average, and can be far smaller.", "The remaining notes are on the crystal's structure and ground state.", "The gap in r²SCAN+rVV10 is typically 20 to 30% too narrow, by our tests."], "caution": "Some of these results are doubtful; see the notes after them.", "values": {"sites": {"Zn1": {"Vzz_1e21_V_per_m2": 8.81, "asymmetry": 0.38, "isotope": "67Zn", "quadrupole_coupling_size_MHz": 26.0, "highest_NQR_line_MHz": 7.59}, "Zn2": {"Vzz_1e21_V_per_m2": -9.42, "asymmetry": 0.52, "isotope": "67Zn", "quadrupole_coupling_size_MHz": 27.8, "highest_NQR_line_MHz": 7.95}, "C": {"Vzz_1e21_V_per_m2": -2.3, "asymmetry": 0.57}, "O1": {"Vzz_1e21_V_per_m2": 13.0, "asymmetry": 0.07, "isotope": "17O", "quadrupole_coupling_size_MHz": 8.02, "highest_NQR_line_MHz": 2.4}, "O2": {"Vzz_1e21_V_per_m2": 9.63, "asymmetry": 0.3, "isotope": "17O", "quadrupole_coupling_size_MHz": 5.96, "highest_NQR_line_MHz": 1.76}, "O3": {"Vzz_1e21_V_per_m2": 14.3, "asymmetry": 0.16, "isotope": "17O", "quadrupole_coupling_size_MHz": 8.86, "highest_NQR_line_MHz": 2.64}, "O4": {"Vzz_1e21_V_per_m2": 13.9, "asymmetry": 0.23, "isotope": "17O", "quadrupole_coupling_size_MHz": 8.62, "highest_NQR_line_MHz": 2.56}, "N1": {"Vzz_1e21_V_per_m2": -3.78, "asymmetry": 0.88, "Vzz_axis": "at 52° to its shortest bond (to C)", "isotope": "14N", "quadrupole_coupling_size_MHz": 1.87, "highest_NQR_line_MHz": 1.81}, "N2": {"Vzz_1e21_V_per_m2": 6.71, "asymmetry": 0.79, "Vzz_axis": "at 54° to its shortest bond (to C)", "isotope": "14N", "quadrupole_coupling_size_MHz": 3.32, "highest_NQR_line_MHz": 3.15}, "H1": {"Vzz_1e21_V_per_m2": 3.74, "asymmetry": 0.02, "isotope": "2H", "quadrupole_coupling_size_MHz": 0.258, "highest_NQR_line_MHz": 0.195}, "H2": {"Vzz_1e21_V_per_m2": 2.91, "asymmetry": 0.09, "isotope": "2H", "quadrupole_coupling_size_MHz": 0.201, "highest_NQR_line_MHz": 0.155}, "S": {"Vzz_1e21_V_per_m2": -1.78, "asymmetry": 0.04, "isotope": "33S", "quadrupole_coupling_size_MHz": 2.99, "highest_NQR_line_MHz": 1.5}}}, "structure": {"cell": {"a": 7.258, "b": 6.784, "c": 13.693}, "sites": [["Zn", "4a", 0, 0, 0], ["Zn", "4c", 0.1847, 0.25, 0.4129], ["C", "8d", 0.1296, 0.0935, 0.2123], ["O", "4c", 0.0263, 0.25, 0.6403], ["O", "4c", 0.3491, 0.25, 0.5275], ["O", "4c", 0.4377, 0.25, 0.0317], ["O", "8d", 0.2468, 0.5734, 0.4138], ["N", "4c", 0.1609, 0.25, 0.2708], ["N", "8d", 0.0824, 0.1492, 0.1237], ["H", "4c", 0.2619, 0.25, 0.5817], ["H", "8d", 0.1382, 0.5575, 0.2361], ["S", "4c", 0.3733, 0.25, 0.9287]], "relaxed_in": "r²SCAN+rVV10", "starting_structure": "a measured one from the Crystallography Open Database"}, "ground_state": {"method": "r²SCAN+rVV10", "program": "dft", "energy_above_hull_meV_per_atom": 164, "magnetic_order": "none"}, "notes_on_the_results": {"notes": ["By Löwdin's projections, N1's p orbital along the axis of Vzz holds 1.54 electrons, and the two across it 1.26 each on average; N2's p orbital along the axis of Vzz holds 1.03 electrons, and the two across it 1.43 each on average. These counts move charge from anions to cations, so they compare only between sites with like neighbours, and to about 0.03 electron. In our tests such counts followed large changes of a gradient, but not always those of about 10%.", "Where the asymmetry is near 1, Vzz's sign and axis say little."]}, "run_times": {"this_property": ["r²SCAN+rVV10 single point with electric field gradients (64 atoms, 64 k-points): 29 s on 16 vCPUs (AMD EPYC).", "r²SCAN+rVV10 single point (64 atoms, 64 k-points): 50 s on 16 vCPUs (AMD EPYC).", "Together these used 21 vCPU-minutes."]}}